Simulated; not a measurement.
{"series": "the step X–H + H₂S → X–SH + H₂ (X is the site's own atom), at the dangling bonds in a stack of HfO₂/SiO₂ on Si₀.₇₅Ge₀.₂₅(001)", "what_changes": "the site", "about": "These values are gathered from the members' own records, and the series may have further members that aren't given here. A pair of members is compared in the methods that have both. The methods disagree on it if two put it in opposite orders, each by more than any stated margin, and it's otherwise too close to tell if one is within that margin. Signs are counted likewise. A percentage is null where the mean size is within the margin. Agreement between methods doesn't show that they're right.", "quantities": [{"quantity": "the barrier from the start, in eV", "methods_and_checks": ["Plane-wave PAW DFT, with waves that fade out about a cutoff of 510 eV and end at 561, the one k-point (¼, ¼, ¼) and 0.01 eV of Gaussian smearing. A learned potential proposed each route, and r²SCAN and HSE06 each relaxed its ends and its elastic band, unless a member's note says otherwise. The other hybrids are single points on HSE06's path, and the other functionals on r²SCAN's. Each member has its own lowest route, so the partner atoms can differ, as well as what the series changes. A route has a start and an end. Each is this route's own local minimum, with the reactants or the products side by side, and their lowest form can lie well under it. Against 10 measured activation energies of H₂'s reaction with dangling bonds and of the H's loss, with zero-point terms, HSE06 was 0.35 eV off on average (16% of their size). That missed our marks, but beat predicting no change between like cases. The others' mean misses were: HISS 0.36 eV (17%), r²SCAN 0.39 eV (18%). At the Si and Ge of a channel, its barriers counted from H₂ in the gas were on average 0.33 eV too low (21%), and its energies to free an H atom 0.48 eV too high (18%). Some of the measured barriers count from H₂ dissolved in the oxide, which could move that first error by 0.1 eV (6%) either way. Those are all in Si, SiGe, SiC or SiO₂, and no other material's, passivant's or step's energy was checked."], "members": [{"member": "a dangling bond on Si, backed by one Ge, one O and one Si, at H102, 0.6 Å into the Si₀.₇₅Ge₀.₂₅ from interface 1, the upper (001) face of Si₀.₇₅Ge₀.₂₅ under SiO₂", "note": "In HSE06 the molecule starts bonded to Hf140, 0.74 eV under the separated parts, so the barrier from the start includes freeing it from there. In HSE06 and r²SCAN the program warned that an end may lie above its minimum, which would make the barrier from it too low. In r²SCAN another route's start, with the reactants placed otherwise, lies 0.08 eV under this one's, so the barrier from there is that much higher. In r²SCAN another route's end, with the products placed otherwise, lies 0.13 eV under this one's, so the barrier from there is that much higher.", "HSE06": 3.52, "HISS": 3.72, "r²SCAN": 3.5, "r²SCAN+rVV10": 3.48, "RPBE": 3.63}, {"member": "a dangling bond on Si, backed by two Ge and one O, at H114, 0.4 Å into the Si₀.₇₅Ge₀.₂₅ from interface 4, the lower (001) face of Si₀.₇₅Ge₀.₂₅ under SiO₂", "note": "In HSE06 the path passes a well of at least 0.23 eV, so it is more than one step, and only one of its tops was climbed. In r²SCAN another route's end, with the products placed otherwise, lies 0.26 eV under this one's, so the barrier from there is that much higher.", "HSE06": 1.62, "HISS": 1.75, "r²SCAN": 1.53, "r²SCAN+rVV10": 1.51, "RPBE": 1.44}], "agreement": {"margin": 0.05, "all methods": {"on_each_member's_sign": {"agree": 2, "disagree": 0}, "on_each_pair's_order": {"agree": 1, "disagree": 0}}, "HISS against HSE06": {"on_each_member's_sign": {"agree": 2, "disagree": 0}, "on_each_pair's_order": {"agree": 1, "disagree": 0}, "mean_difference": 0.165, "mean_absolute_difference_as_percent_of_the_mean_size": 6.4, "mean_absolute_difference_in_changes_between_members_as_percent_of_their_mean_size": 3.7}, "r²SCAN against HSE06": {"on_each_member's_sign": {"agree": 2, "disagree": 0}, "on_each_pair's_order": {"agree": 1, "disagree": 0}, "mean_difference": -0.055, "mean_absolute_difference_as_percent_of_the_mean_size": 2.1, "mean_absolute_difference_in_changes_between_members_as_percent_of_their_mean_size": 3.7}, "r²SCAN+rVV10 against HSE06": {"on_each_member's_sign": {"agree": 2, "disagree": 0}, "on_each_pair's_order": {"agree": 1, "disagree": 0}, "mean_difference": -0.075, "mean_absolute_difference_as_percent_of_the_mean_size": 2.9, "mean_absolute_difference_in_changes_between_members_as_percent_of_their_mean_size": 3.7}, "RPBE against HSE06": {"on_each_member's_sign": {"agree": 2, "disagree": 0}, "on_each_pair's_order": {"agree": 1, "disagree": 0}, "mean_difference": -0.035, "mean_absolute_difference_as_percent_of_the_mean_size": 5.6, "mean_absolute_difference_in_changes_between_members_as_percent_of_their_mean_size": 15.3}}}, {"quantity": "the reverse barrier, in eV", "methods_and_checks": ["Plane-wave PAW DFT, with waves that fade out about a cutoff of 510 eV and end at 561, the one k-point (¼, ¼, ¼) and 0.01 eV of Gaussian smearing. A learned potential proposed each route, and r²SCAN and HSE06 each relaxed its ends and its elastic band, unless a member's note says otherwise. The other hybrids are single points on HSE06's path, and the other functionals on r²SCAN's. Each member has its own lowest route, so the partner atoms can differ, as well as what the series changes. A route has a start and an end. Each is this route's own local minimum, with the reactants or the products side by side, and their lowest form can lie well under it. Against 10 measured activation energies of H₂'s reaction with dangling bonds and of the H's loss, with zero-point terms, HSE06 was 0.35 eV off on average (16% of their size). That missed our marks, but beat predicting no change between like cases. The others' mean misses were: HISS 0.36 eV (17%), r²SCAN 0.39 eV (18%). At the Si and Ge of a channel, its barriers counted from H₂ in the gas were on average 0.33 eV too low (21%), and its energies to free an H atom 0.48 eV too high (18%). Some of the measured barriers count from H₂ dissolved in the oxide, which could move that first error by 0.1 eV (6%) either way. Those are all in Si, SiGe, SiC or SiO₂, and no other material's, passivant's or step's energy was checked."], "members": [{"member": "a dangling bond on Si, backed by one Ge, one O and one Si, at H102, 0.6 Å into the Si₀.₇₅Ge₀.₂₅ from interface 1, the upper (001) face of Si₀.₇₅Ge₀.₂₅ under SiO₂", "note": "In HSE06 the molecule starts bonded to Hf140, 0.74 eV under the separated parts, so the barrier from the start includes freeing it from there. In HSE06 and r²SCAN the program warned that an end may lie above its minimum, which would make the barrier from it too low. In r²SCAN another route's start, with the reactants placed otherwise, lies 0.08 eV under this one's, so the barrier from there is that much higher. In r²SCAN another route's end, with the products placed otherwise, lies 0.13 eV under this one's, so the barrier from there is that much higher.", "HSE06": 2.34, "HISS": 2.5, "r²SCAN": 2.22, "r²SCAN+rVV10": 2.23, "RPBE": 2.16}, {"member": "a dangling bond on Si, backed by two Ge and one O, at H114, 0.4 Å into the Si₀.₇₅Ge₀.₂₅ from interface 4, the lower (001) face of Si₀.₇₅Ge₀.₂₅ under SiO₂", "note": "In HSE06 the path passes a well of at least 0.23 eV, so it is more than one step, and only one of its tops was climbed. In r²SCAN another route's end, with the products placed otherwise, lies 0.26 eV under this one's, so the barrier from there is that much higher.", "HSE06": 1.14, "HISS": 1.18, "r²SCAN": 1.04, "r²SCAN+rVV10": 1.02, "RPBE": 1.08}], "agreement": {"margin": 0.05, "all methods": {"on_each_member's_sign": {"agree": 2, "disagree": 0}, "on_each_pair's_order": {"agree": 1, "disagree": 0}}, "HISS against HSE06": {"on_each_member's_sign": {"agree": 2, "disagree": 0}, "on_each_pair's_order": {"agree": 1, "disagree": 0}, "mean_difference": 0.1, "mean_absolute_difference_as_percent_of_the_mean_size": 5.7, "mean_absolute_difference_in_changes_between_members_as_percent_of_their_mean_size": 10.0}, "r²SCAN against HSE06": {"on_each_member's_sign": {"agree": 2, "disagree": 0}, "on_each_pair's_order": {"agree": 1, "disagree": 0}, "mean_difference": -0.11, "mean_absolute_difference_as_percent_of_the_mean_size": 6.3, "mean_absolute_difference_in_changes_between_members_as_percent_of_their_mean_size": 1.7}, "r²SCAN+rVV10 against HSE06": {"on_each_member's_sign": {"agree": 2, "disagree": 0}, "on_each_pair's_order": {"agree": 1, "disagree": 0}, "mean_difference": -0.115, "mean_absolute_difference_as_percent_of_the_mean_size": 6.6, "mean_absolute_difference_in_changes_between_members_as_percent_of_their_mean_size": 0.8}, "RPBE against HSE06": {"on_each_member's_sign": {"agree": 2, "disagree": 0}, "on_each_pair's_order": {"agree": 1, "disagree": 0}, "mean_difference": -0.12, "mean_absolute_difference_as_percent_of_the_mean_size": 6.9, "mean_absolute_difference_in_changes_between_members_as_percent_of_their_mean_size": 10.0}}}, {"quantity": "the reaction energy, in eV", "methods_and_checks": ["Plane-wave PAW DFT, with waves that fade out about a cutoff of 510 eV and end at 561, the one k-point (¼, ¼, ¼) and 0.01 eV of Gaussian smearing. A learned potential proposed each route, and r²SCAN and HSE06 each relaxed its ends and its elastic band, unless a member's note says otherwise. The other hybrids are single points on HSE06's path, and the other functionals on r²SCAN's. Each member has its own lowest route, so the partner atoms can differ, as well as what the series changes. A route has a start and an end. Each is this route's own local minimum, with the reactants or the products side by side, and their lowest form can lie well under it. Against 10 measured activation energies of H₂'s reaction with dangling bonds and of the H's loss, with zero-point terms, HSE06 was 0.35 eV off on average (16% of their size). That missed our marks, but beat predicting no change between like cases. The others' mean misses were: HISS 0.36 eV (17%), r²SCAN 0.39 eV (18%). At the Si and Ge of a channel, its barriers counted from H₂ in the gas were on average 0.33 eV too low (21%), and its energies to free an H atom 0.48 eV too high (18%). Some of the measured barriers count from H₂ dissolved in the oxide, which could move that first error by 0.1 eV (6%) either way. Those are all in Si, SiGe, SiC or SiO₂, and no other material's, passivant's or step's energy was checked."], "members": [{"member": "a dangling bond on Si, backed by one Ge, one O and one Si, at H102, 0.6 Å into the Si₀.₇₅Ge₀.₂₅ from interface 1, the upper (001) face of Si₀.₇₅Ge₀.₂₅ under SiO₂", "note": "In HSE06 the molecule starts bonded to Hf140, 0.74 eV under the separated parts, so the barrier from the start includes freeing it from there. In HSE06 and r²SCAN the program warned that an end may lie above its minimum, which would make the barrier from it too low. In r²SCAN another route's start, with the reactants placed otherwise, lies 0.08 eV under this one's, so the barrier from there is that much higher. In r²SCAN another route's end, with the products placed otherwise, lies 0.13 eV under this one's, so the barrier from there is that much higher.", "HSE06": 1.18, "HISS": 1.23, "r²SCAN": 1.27, "r²SCAN+rVV10": 1.25, "RPBE": 1.47}, {"member": "a dangling bond on Si, backed by two Ge and one O, at H114, 0.4 Å into the Si₀.₇₅Ge₀.₂₅ from interface 4, the lower (001) face of Si₀.₇₅Ge₀.₂₅ under SiO₂", "note": "In HSE06 the path passes a well of at least 0.23 eV, so it is more than one step, and only one of its tops was climbed. In r²SCAN another route's end, with the products placed otherwise, lies 0.26 eV under this one's, so the barrier from there is that much higher.", "HSE06": 0.48, "HISS": 0.57, "r²SCAN": 0.48, "r²SCAN+rVV10": 0.49, "RPBE": 0.35}], "agreement": {"margin": 0.05, "all methods": {"on_each_member's_sign": {"agree": 2, "disagree": 0}, "on_each_pair's_order": {"agree": 1, "disagree": 0}}, "HISS against HSE06": {"on_each_member's_sign": {"agree": 2, "disagree": 0}, "on_each_pair's_order": {"agree": 1, "disagree": 0}, "mean_difference": 0.07, "mean_absolute_difference_as_percent_of_the_mean_size": 8.4, "mean_absolute_difference_in_changes_between_members_as_percent_of_their_mean_size": 5.7}, "r²SCAN against HSE06": {"on_each_member's_sign": {"agree": 2, "disagree": 0}, "on_each_pair's_order": {"agree": 1, "disagree": 0}, "mean_difference": 0.045, "mean_absolute_difference_as_percent_of_the_mean_size": 5.4, "mean_absolute_difference_in_changes_between_members_as_percent_of_their_mean_size": 12.9}, "r²SCAN+rVV10 against HSE06": {"on_each_member's_sign": {"agree": 2, "disagree": 0}, "on_each_pair's_order": {"agree": 1, "disagree": 0}, "mean_difference": 0.04, "mean_absolute_difference_as_percent_of_the_mean_size": 4.8, "mean_absolute_difference_in_changes_between_members_as_percent_of_their_mean_size": 8.6}, "RPBE against HSE06": {"on_each_member's_sign": {"agree": 2, "disagree": 0}, "on_each_pair's_order": {"agree": 1, "disagree": 0}, "mean_difference": 0.08, "mean_absolute_difference_as_percent_of_the_mean_size": 25.3, "mean_absolute_difference_in_changes_between_members_as_percent_of_their_mean_size": 60.0}}}, {"quantity": "the top's height over the separated reactants, with the site neutral, any molecule in the gas and any carrier at the band edge of Si₀.₇₅Ge₀.₂₅, in eV", "methods_and_checks": ["Plane-wave PAW DFT, with waves that fade out about a cutoff of 510 eV and end at 561, the one k-point (¼, ¼, ¼) and 0.01 eV of Gaussian smearing. A learned potential proposed each route, and r²SCAN and HSE06 each relaxed its ends and its elastic band, unless a member's note says otherwise. The other hybrids are single points on HSE06's path, and the other functionals on r²SCAN's. Each member has its own lowest route, so the partner atoms can differ, as well as what the series changes. A route has a start and an end. Each is this route's own local minimum, with the reactants or the products side by side, and their lowest form can lie well under it. Against 10 measured activation energies of H₂'s reaction with dangling bonds and of the H's loss, with zero-point terms, HSE06 was 0.35 eV off on average (16% of their size). That missed our marks, but beat predicting no change between like cases. The others' mean misses were: HISS 0.36 eV (17%), r²SCAN 0.39 eV (18%). At the Si and Ge of a channel, its barriers counted from H₂ in the gas were on average 0.33 eV too low (21%), and its energies to free an H atom 0.48 eV too high (18%). Some of the measured barriers count from H₂ dissolved in the oxide, which could move that first error by 0.1 eV (6%) either way. Those are all in Si, SiGe, SiC or SiO₂, and no other material's, passivant's or step's energy was checked."], "members": [{"member": "a dangling bond on Si, backed by one Ge, one O and one Si, at H102, 0.6 Å into the Si₀.₇₅Ge₀.₂₅ from interface 1, the upper (001) face of Si₀.₇₅Ge₀.₂₅ under SiO₂", "note": "In HSE06 the molecule starts bonded to Hf140, 0.74 eV under the separated parts, so the barrier from the start includes freeing it from there. In HSE06 and r²SCAN the program warned that an end may lie above its minimum, which would make the barrier from it too low. In r²SCAN another route's start, with the reactants placed otherwise, lies 0.08 eV under this one's, so the barrier from there is that much higher. In r²SCAN another route's end, with the products placed otherwise, lies 0.13 eV under this one's, so the barrier from there is that much higher.", "HSE06": 2.78, "HISS": 2.88, "r²SCAN": 2.5, "r²SCAN+rVV10": 2.14, "RPBE": 3.41}, {"member": "a dangling bond on Si, backed by two Ge and one O, at H114, 0.4 Å into the Si₀.₇₅Ge₀.₂₅ from interface 4, the lower (001) face of Si₀.₇₅Ge₀.₂₅ under SiO₂", "note": "In HSE06 the path passes a well of at least 0.23 eV, so it is more than one step, and only one of its tops was climbed. In r²SCAN another route's end, with the products placed otherwise, lies 0.26 eV under this one's, so the barrier from there is that much higher.", "HSE06": 1.4, "HISS": 1.4, "r²SCAN": 1.04, "r²SCAN+rVV10": 0.66, "RPBE": 1.85}], "agreement": {"margin": 0.05, "all methods": {"on_each_member's_sign": {"agree": 2, "disagree": 0}, "on_each_pair's_order": {"agree": 1, "disagree": 0}}, "HISS against HSE06": {"on_each_member's_sign": {"agree": 2, "disagree": 0}, "on_each_pair's_order": {"agree": 1, "disagree": 0}, "mean_difference": 0.05, "mean_absolute_difference_as_percent_of_the_mean_size": 2.4, "mean_absolute_difference_in_changes_between_members_as_percent_of_their_mean_size": 7.2}, "r²SCAN against HSE06": {"on_each_member's_sign": {"agree": 2, "disagree": 0}, "on_each_pair's_order": {"agree": 1, "disagree": 0}, "mean_difference": -0.32, "mean_absolute_difference_as_percent_of_the_mean_size": 15.3, "mean_absolute_difference_in_changes_between_members_as_percent_of_their_mean_size": 5.8}, "r²SCAN+rVV10 against HSE06": {"on_each_member's_sign": {"agree": 2, "disagree": 0}, "on_each_pair's_order": {"agree": 1, "disagree": 0}, "mean_difference": -0.69, "mean_absolute_difference_as_percent_of_the_mean_size": 33.0, "mean_absolute_difference_in_changes_between_members_as_percent_of_their_mean_size": 7.2}, "RPBE against HSE06": {"on_each_member's_sign": {"agree": 2, "disagree": 0}, "on_each_pair's_order": {"agree": 1, "disagree": 0}, "mean_difference": 0.54, "mean_absolute_difference_as_percent_of_the_mean_size": 25.8, "mean_absolute_difference_in_changes_between_members_as_percent_of_their_mean_size": 13.0}}}]}